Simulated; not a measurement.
{"series": "AlN with 8 Ca on cation sites and 8 Si on cation sites, in a cell of 48 formula units, as a film", "what_changes": "the strain", "about": "These values are gathered from the members' own records, and the series may have further members that aren't given here. A pair of members is compared in the methods that have both. The methods disagree on it if two put it in opposite orders, each by more than any stated margin, and it's otherwise too close to tell if one is within that margin. Signs are counted likewise. A percentage is null where the mean size is within the margin. Agreement between methods doesn't show that they're right.", "quantities": [{"quantity": "the wurtzite phase's gap, in eV", "methods_and_checks": ["DFT, from structures that the learned potential PET-MAD proposed. Each semilocal functional has its own relaxations, and any other method is a single point on those of r²SCAN+rVV10. A film is a bulk cell, strained from its own composition's stress-free wurtzite phase. The gap counts a defect's level. The nearest checks against measurements follow. The HSE06 gap, against AlScN, AlBN, AlYN and ZnMgO films: 12% off on 13 values (mark 10%); the changes are 39% off; 7 of 8 go the right way. This missed our marks."], "members": [{"member": "-3%", "r²SCAN+rVV10": 3.1, "r²SCAN": 3.1, "PBEsol": 2.53, "LDA": 2.74, "HSE06": 3.86}, {"member": "-2%", "r²SCAN+rVV10": 3.05, "r²SCAN": 3.06, "PBEsol": 2.49, "LDA": 2.7, "HSE06": 3.82}, {"member": "-1%", "r²SCAN+rVV10": 2.99, "r²SCAN": 3.0, "PBEsol": 2.43, "LDA": 2.64, "HSE06": 3.75}, {"member": "0%", "r²SCAN+rVV10": 2.91, "r²SCAN": 2.92, "PBEsol": 2.36, "LDA": 2.57, "HSE06": 3.68}, {"member": "1%", "r²SCAN+rVV10": 2.83, "r²SCAN": 2.83, "PBEsol": 2.28, "LDA": 2.48, "HSE06": 3.59}, {"member": "2%", "r²SCAN+rVV10": 2.74, "r²SCAN": 2.74, "PBEsol": 2.2, "LDA": 2.4, "HSE06": 3.5}, {"member": "3%", "r²SCAN+rVV10": 2.65, "r²SCAN": 2.65, "PBEsol": 2.12, "LDA": 2.32, "HSE06": 3.41}], "agreement": {"margin": 0.03, "all methods": {"on_each_member's_sign": {"agree": 7, "disagree": 0}, "on_each_pair's_order": {"agree": 21, "disagree": 0}}, "r²SCAN against r²SCAN+rVV10": {"on_each_member's_sign": {"agree": 7, "disagree": 0}, "on_each_pair's_order": {"agree": 21, "disagree": 0}, "mean_difference": 0.00429, "mean_absolute_difference_as_percent_of_the_mean_size": 0.1, "mean_absolute_difference_in_changes_between_members_as_percent_of_their_mean_size": 2.8}, "PBEsol against r²SCAN+rVV10": {"on_each_member's_sign": {"agree": 7, "disagree": 0}, "on_each_pair's_order": {"agree": 21, "disagree": 0}, "mean_difference": -0.551, "mean_absolute_difference_as_percent_of_the_mean_size": 19.0, "mean_absolute_difference_in_changes_between_members_as_percent_of_their_mean_size": 8.0}, "LDA against r²SCAN+rVV10": {"on_each_member's_sign": {"agree": 7, "disagree": 0}, "on_each_pair's_order": {"agree": 21, "disagree": 0}, "mean_difference": -0.346, "mean_absolute_difference_as_percent_of_the_mean_size": 11.9, "mean_absolute_difference_in_changes_between_members_as_percent_of_their_mean_size": 5.6}, "HSE06 against r²SCAN+rVV10": {"on_each_member's_sign": {"agree": 7, "disagree": 0}, "on_each_pair's_order": {"agree": 21, "disagree": 0}, "mean_difference": 0.763, "mean_absolute_difference_as_percent_of_the_mean_size": 26.3, "mean_absolute_difference_in_changes_between_members_as_percent_of_their_mean_size": 2.3}}}, {"quantity": "the barrier to uniform reversal by the layered hexagonal structure, in meV per formula unit", "methods_and_checks": ["DFT, from structures that the learned potential PET-MAD proposed. Each semilocal functional has its own relaxations, and any other method is a single point on those of r²SCAN+rVV10. A film is a bulk cell, strained from its own composition's stress-free wurtzite phase. A barrier is its top over the starting state, so it leaves out the larger climb from any lower structure on the way. Barriers have no measured values. The nearest checks against measurements follow, for r²SCAN+rVV10. The steepest slope of a uniform reversal's energy against its polarisation, in stress-free cells, against alloy films' coercive fields: 4.0 times as large on 9 values (mark 50%). This missed our marks. In clamped AlScN it's 6 times. Films switch by nuclei and moving walls. That slope's relative changes, against those of coercive fields: the changes are 39% off; 12 of 14 go the right way. This met our marks."], "members": [{"member": "-3%", "note": "Its own record lists a doubt. In r²SCAN the band by the layered hexagonal structure doubles back, so its top (599.5 meV per formula unit) isn't counted as this route's barrier.", "r²SCAN+rVV10": 610.0, "PBEsol": 574.9, "LDA": 593.9, "HSE06": 606.5}, {"member": "-2%", "r²SCAN+rVV10": 585.6, "r²SCAN": 581.2, "PBEsol": 547.1, "LDA": 562.0, "HSE06": 585.1}, {"member": "-1%", "r²SCAN+rVV10": 536.9, "r²SCAN": 532.7, "PBEsol": 497.3, "LDA": 509.5, "HSE06": 535.0}, {"member": "0%", "r²SCAN+rVV10": 484.5, "r²SCAN": 485.5, "PBEsol": 438.3, "LDA": 445.4, "HSE06": 483.9}, {"member": "1%", "r²SCAN+rVV10": 425.3, "r²SCAN": 429.2, "PBEsol": 377.4, "LDA": 380.9, "HSE06": 425.6}, {"member": "2%", "r²SCAN+rVV10": 367.8, "r²SCAN": 373.9, "PBEsol": 319.1, "LDA": 319.6, "HSE06": 368.8}, {"member": "3%", "r²SCAN+rVV10": 312.3, "r²SCAN": 320.2, "PBEsol": 264.0, "LDA": 261.8, "HSE06": 313.9}], "agreement": {"margin": 2.0, "all methods": {"on_each_member's_sign": {"agree": 7, "disagree": 0}, "on_each_pair's_order": {"agree": 21, "disagree": 0}}, "PBEsol against r²SCAN+rVV10": {"on_each_member's_sign": {"agree": 7, "disagree": 0}, "on_each_pair's_order": {"agree": 21, "disagree": 0}, "mean_difference": -43.5, "mean_absolute_difference_as_percent_of_the_mean_size": 9.2, "mean_absolute_difference_in_changes_between_members_as_percent_of_their_mean_size": 4.8}, "LDA against r²SCAN+rVV10": {"on_each_member's_sign": {"agree": 7, "disagree": 0}, "on_each_pair's_order": {"agree": 21, "disagree": 0}, "mean_difference": -35.6, "mean_absolute_difference_as_percent_of_the_mean_size": 7.5, "mean_absolute_difference_in_changes_between_members_as_percent_of_their_mean_size": 11.8}, "HSE06 against r²SCAN+rVV10": {"on_each_member's_sign": {"agree": 7, "disagree": 0}, "on_each_pair's_order": {"agree": 21, "disagree": 0}, "mean_difference": -0.514, "mean_absolute_difference_as_percent_of_the_mean_size": 0.3, "mean_absolute_difference_in_changes_between_members_as_percent_of_their_mean_size": 1.5}, "r²SCAN against r²SCAN+rVV10": {"on_each_member's_sign": {"agree": 6, "disagree": 0}, "on_each_pair's_order": {"agree": 15, "disagree": 0}, "mean_difference": 1.72, "mean_absolute_difference_as_percent_of_the_mean_size": 1.0, "mean_absolute_difference_in_changes_between_members_as_percent_of_their_mean_size": 4.9}}}, {"quantity": "the barrier on the lowest free path found, in meV per formula unit", "methods_and_checks": ["DFT, from structures that the learned potential PET-MAD proposed. Each semilocal functional has its own relaxations, and any other method is a single point on those of r²SCAN+rVV10. A film is a bulk cell, strained from its own composition's stress-free wurtzite phase. A barrier is its top over the starting state, so it leaves out the larger climb from any lower structure on the way. On a free path the rows of atoms needn't reverse in step, so its barrier depends on the cell's size. The main method is r²SCAN+rVV10. The other methods have only the saddle that is highest in the main one. Barriers have no measured values. The nearest checks against measurements follow, for r²SCAN+rVV10. The steepest slope of a uniform reversal's energy against its polarisation, in stress-free cells, against alloy films' coercive fields: 4.0 times as large on 9 values (mark 50%). This missed our marks. In clamped AlScN it's 6 times. Films switch by nuclei and moving walls. That slope's relative changes, against those of coercive fields: the changes are 39% off; 12 of 14 go the right way. This met our marks."], "members": [{"member": "-3%", "r²SCAN+rVV10": 70.8, "r²SCAN": 68.3, "PBEsol": 68.0, "LDA": 69.5, "HSE06": 67.8}, {"member": "-2%", "r²SCAN+rVV10": 67.0, "r²SCAN": 63.4, "PBEsol": 66.5, "LDA": 69.6, "HSE06": 64.2}, {"member": "-1%", "r²SCAN+rVV10": 70.9, "r²SCAN": 68.6, "PBEsol": 68.2, "LDA": 70.0, "HSE06": 68.5}, {"member": "0%", "r²SCAN+rVV10": 64.9, "r²SCAN": 63.0, "PBEsol": 63.6, "LDA": 65.0, "HSE06": 64.4}, {"member": "1%", "r²SCAN+rVV10": 67.2, "r²SCAN": 67.1, "PBEsol": 63.2, "LDA": 63.6, "HSE06": 68.0}, {"member": "2%", "r²SCAN+rVV10": 65.6, "r²SCAN": 65.7, "PBEsol": 61.2, "LDA": 61.4, "HSE06": 66.5}, {"member": "3%", "r²SCAN+rVV10": 58.2, "r²SCAN": 56.8, "PBEsol": 54.8, "LDA": 56.0, "HSE06": 56.7}], "agreement": {"margin": 2.0, "all methods": {"on_each_member's_sign": {"agree": 7, "disagree": 0}, "on_each_pair's_order": {"agree": 8, "disagree": 3, "too_close_to_tell": 10}}, "r²SCAN against r²SCAN+rVV10": {"on_each_member's_sign": {"agree": 7, "disagree": 0}, "on_each_pair's_order": {"agree": 13, "disagree": 0, "too_close_to_tell": 8}, "mean_difference": -1.67, "mean_absolute_difference_as_percent_of_the_mean_size": 2.6, "mean_absolute_difference_in_changes_between_members_as_percent_of_their_mean_size": 32.6}, "PBEsol against r²SCAN+rVV10": {"on_each_member's_sign": {"agree": 7, "disagree": 0}, "on_each_pair's_order": {"agree": 13, "disagree": 0, "too_close_to_tell": 8}, "mean_difference": -2.73, "mean_absolute_difference_as_percent_of_the_mean_size": 4.1, "mean_absolute_difference_in_changes_between_members_as_percent_of_their_mean_size": 34.6}, "LDA against r²SCAN+rVV10": {"on_each_member's_sign": {"agree": 7, "disagree": 0}, "on_each_pair's_order": {"agree": 13, "disagree": 0, "too_close_to_tell": 8}, "mean_difference": -1.36, "mean_absolute_difference_as_percent_of_the_mean_size": 3.2, "mean_absolute_difference_in_changes_between_members_as_percent_of_their_mean_size": 56.5}, "HSE06 against r²SCAN+rVV10": {"on_each_member's_sign": {"agree": 7, "disagree": 0}, "on_each_pair's_order": {"agree": 11, "disagree": 0, "too_close_to_tell": 10}, "mean_difference": -1.21, "mean_absolute_difference_as_percent_of_the_mean_size": 2.6, "mean_absolute_difference_in_changes_between_members_as_percent_of_their_mean_size": 40.4}}}, {"quantity": "the polarisation that reverses by the layered hexagonal structure, in μC/cm²", "methods_and_checks": ["DFT, from structures that the learned potential PET-MAD proposed. Each semilocal functional has its own relaxations, and any other method is a single point on those of r²SCAN+rVV10. A film is a bulk cell, strained from its own composition's stress-free wurtzite phase. The nearest checks against measurements follow, for r²SCAN+rVV10. The polarisation, against the remanent one of AlScN, AlBN, AlYN, AlGdN, GaScN and ZnMgO films: 7% off on 15 values (mark 10%); the changes are 37% off; 6 of 6 go the right way. This met our marks."], "members": [{"member": "-3%", "r²SCAN+rVV10": 141.6, "r²SCAN": 140.8, "PBEsol": 141.1, "LDA": 143.6}, {"member": "-2%", "r²SCAN+rVV10": 136.7, "r²SCAN": 136.1, "PBEsol": 136.1, "LDA": 138.5}, {"member": "-1%", "r²SCAN+rVV10": 132.1, "r²SCAN": 131.5, "PBEsol": 131.3, "LDA": 133.5}, {"member": "0%", "r²SCAN+rVV10": 127.5, "r²SCAN": 127.1, "PBEsol": 126.6, "LDA": 128.6}, {"member": "1%", "r²SCAN+rVV10": 123.1, "r²SCAN": 122.8, "PBEsol": 122.1, "LDA": 123.8}, {"member": "2%", "r²SCAN+rVV10": 118.9, "r²SCAN": 118.7, "PBEsol": 117.5, "LDA": 119.1}, {"member": "3%", "r²SCAN+rVV10": 114.6, "r²SCAN": 114.6, "PBEsol": 113.0, "LDA": 114.4}], "agreement": {"margin": 0.3, "all methods": {"on_each_member's_sign": {"agree": 7, "disagree": 0}, "on_each_pair's_order": {"agree": 21, "disagree": 0}}, "r²SCAN against r²SCAN+rVV10": {"on_each_member's_sign": {"agree": 7, "disagree": 0}, "on_each_pair's_order": {"agree": 21, "disagree": 0}, "mean_difference": -0.414, "mean_absolute_difference_as_percent_of_the_mean_size": 0.3, "mean_absolute_difference_in_changes_between_members_as_percent_of_their_mean_size": 2.8}, "PBEsol against r²SCAN+rVV10": {"on_each_member's_sign": {"agree": 7, "disagree": 0}, "on_each_pair's_order": {"agree": 21, "disagree": 0}, "mean_difference": -0.971, "mean_absolute_difference_as_percent_of_the_mean_size": 0.8, "mean_absolute_difference_in_changes_between_members_as_percent_of_their_mean_size": 4.1}, "LDA against r²SCAN+rVV10": {"on_each_member's_sign": {"agree": 7, "disagree": 0}, "on_each_pair's_order": {"agree": 21, "disagree": 0}, "mean_difference": 1.0, "mean_absolute_difference_as_percent_of_the_mean_size": 0.8, "mean_absolute_difference_in_changes_between_members_as_percent_of_their_mean_size": 8.4}}}]}